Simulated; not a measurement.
{"material": "amorphous Ga₀.₈Zr₀.₂O₀.₉₇N₀.₄₂ on 4H-SiC", "family": "amorphous insulators on GaN and silicon carbide", "design": {"channel": "4H-SiC", "host": "Ga", "guest": "Zr", "share": 0.2, "nitrogen": 0.3}, "what": "one cell of amorphous Ga₀.₈Zr₀.₂O₀.₉₇N₀.₄₂", "formula": "Ga41Zr10N21O50", "method": "Quenched from the melt with the learned potential PET-MAD, which also gave the vibrations, and relaxed with its cell in r²SCAN (our DFT code). The gap with vibrations is from one snapshot, so its difference from the gap at rest is noisy. A gap is at Γ. It passes over one filled level for every 20 anions, and up to as many empty ones that are spread over fewer than ten atoms. The optical permittivity is from r²SCAN in VASP.", "check_against_measurements": {"summary": "Barriers for holes were compared with 18 photoemission values from three groups, mostly of simple oxides on GaN. A change of insulator within one group's values was 0.63 eV off, against 1.03 eV for predicting no change, but among the metal oxides alone it was hardly better than predicting no change. Barriers for electrons failed the same check (1.6 eV off, no better than no change), and oxynitrides, the interface's own dipole and the other properties are unchecked.", "properties": {"barrier for holes": {"bar": "missed, with an error in a change of 0.63 eV, where 0.5 was allowed and predicting no change gives 1.03", "least_change_taken_as_resolved": "0.65 eV"}}, "failed": {"barrier for electrons": "an error in a change of 1.63 eV, against a bar of 0.50 and 1.60 for predicting no change"}}, "known_limit": "Against 12 measured cases on GaN and SiC, ten of this method's conduction edges were within about 0.8 eV, as often high as low. MgO's was about 3 eV too low, and that of an oxide of Al and Ti 1.5 eV too high. So a change in the barrier for electrons between insulators was no better than predicting none.", "caveats": ["By our own rule, a cell is partly crystallised if its cations' strongest Bragg peak is over half a perfect crystal's. Glassy ones have 0.15 to 0.4 of it, and some lie between.", "The hybrid's gaps of these glasses can miss those of real films by about 2 eV either way. Silica's is 9.9 eV against a measured 8.9 (Afanas'ev and Stesmans, 2000), and MgO's barriers on GaN are 2.3 eV for holes and 0.1 for electrons, against a measured 1.2 and 2.8 (Supardan and colleagues, 2019)."], "quench_ps": 14.7, "partly_crystallised": false, "density_g_cm3": 5.262, "optical_permittivity_zz": 4.369, "gap_ev": {"r2scan": 2.472, "hse06": 3.412, "dielectric_dependent_pbe0": 3.961, "dielectric_dependent_pbe0_with_vibrations": 3.703}, "cations": {"Ga": {"anions_around": 4.195, "median_bond_angstrom": 1.9}, "Zr": {"anions_around": 6.6, "median_bond_angstrom": 2.184}}, "largest_force_left_ev_angstrom": 0.037, "structure_from_learned_potential": {"lattice_angstrom": [[11.547, 0.0, 0.0], [0.0, 11.547, 0.0], [0.0, 0.0, 11.547]], "sites_fractional": [["Zr", 0.409, 0.0349, 0.1473], ["O", 0.801, 0.3611, 0.2289], ["N", 0.5076, 0.3977, 0.0177], ["O", 0.4019, 0.7845, 0.0057], ["Ga", 0.6469, 0.9384, 0.2295], ["O", 0.9002, 0.2231, 0.0212], ["O", 0.6038, 0.3102, 0.7609], ["Ga", 0.3771, 0.0667, 0.8237], ["Ga", 0.5719, 0.8087, 0.0048], ["Ga", 0.4026, 0.2182, 0.4409], ["O", 0.6212, 0.397, 0.5298], ["O", 0.5478, 0.9713, 0.0398], ["O", 0.438, 0.6204, 0.1632], ["Ga", 0.9261, 0.1213, 0.8789], ["O", 0.2868, 0.5402, 0.9232], ["Ga", 0.4622, 0.3427, 0.1754], ["N", 0.1215, 0.9084, 0.3496], ["Zr", 0.6282, 0.6158, 0.201], ["N", 0.5095, 0.1242, 0.5392], ["Ga", 0.728, 0.4154, 0.7671], ["O", 0.9831, 0.4684, 0.1095], ["N", 0.445, 0.5815, 0.4455], ["O", 0.4356, 0.9453, 0.7226], ["Ga", 0.2121, 0.3883, 0.8975], ["O", 0.7033, 0.9218, 0.6587], ["N", 0.03, 0.4307, 0.8895], ["Ga", 0.1789, 0.6436, 0.8472], ["O", 0.0878, 0.2112, 0.5084], ["O", 0.3238, 0.4303, 0.2132], ["N", 0.3259, 0.854, 0.528], ["Ga", 0.5645, 0.8557, 0.7096], ["Ga", 0.3264, 0.7506, 0.148], ["O", 0.8572, 0.3746, 0.6889], ["O", 0.8985, 0.6649, 0.2671], ["Ga", 0.8385, 0.7725, 0.154], ["Ga", 0.7856, 0.9316, 0.5209], ["O", 0.3, 0.0971, 0.4236], ["N", 0.2019, 0.8026, 0.8112], ["Ga", 0.1458, 0.5711, 0.5852], ["O", 0.0698, 0.6032, 0.7294], ["Ga", 0.5032, 0.2903, 0.8957], ["Zr", 0.9269, 0.6964, 0.6736], ["N", 0.9537, 0.8893, 0.1348], ["O", 0.3685, 0.209, 0.1567], ["Ga", 0.4379, 0.5461, 0.0006], ["N", 0.307, 0.0275, 0.9654], ["Ga", 0.0996, 0.37, 0.431], ["O", 0.009, 0.1915, 0.7568], ["Ga", 0.7724, 0.91, 0.8082], ["O", 0.5173, 0.1321, 0.8693], ["Ga", 0.2796, 0.8704, 0.9355], ["Ga", 0.6452, 0.081, 0.9664], ["O", 0.302, 0.5977, 0.6373], ["O", 0.7015, 0.1773, 0.3661], ["O", 0.3513, 0.3002, 0.8466], ["N", 0.3899, 0.3237, 0.5753], ["Ga", 0.5924, 0.0671, 0.4113], ["Ga", 0.1933, 0.8474, 0.6523], ["O", 0.1584, 0.2744, 0.3105], ["O", 0.0446, 0.4348, 0.5814], ["O", 0.9568, 0.125, 0.298], ["N", 0.8832, 0.8029, 0.5053], ["O", 0.8292, 0.3206, 0.4564], ["O", 0.1833, 0.8197, 0.0695], ["Ga", 0.3974, 0.7085, 0.5481], ["Zr", 0.0048, 0.8382, 0.9551], ["O", 0.8609, 0.7364, 0.9985], ["N", 0.6414, 0.8116, 0.8504], ["O", 0.6818, 0.9319, 0.4], ["Ga", 0.0127, 0.3358, 0.0206], ["Zr", 0.9114, 0.0686, 0.1311], ["O", 0.342, 0.8892, 0.2317], ["Ga", 0.2694, 0.8427, 0.3723], ["Ga", 0.1006, 0.1104, 0.6478], ["Ga", 0.3722, 0.0192, 0.58], ["N", 0.5231, 0.0364, 0.2701], ["O", 0.2192, 0.4852, 0.4494], ["O", 0.5762, 0.6316, 0.9745], ["N", 0.6671, 0.7915, 0.1579], ["Zr", 0.129, 0.1018, 0.3702], ["O", 0.1811, 0.369, 0.7349], ["O", 0.0576, 0.6653, 0.9511], ["Ga", 0.3432, 0.5577, 0.3119], ["Ga", 0.3596, 0.4751, 0.5386], ["O", 0.4928, 0.2977, 0.3385], ["Ga", 0.8873, 0.4419, 0.537], ["Ga", 0.8302, 0.6752, 0.4153], ["O", 0.6332, 0.5423, 0.7268], ["N", 0.1673, 0.2774, 0.0271], ["O", 0.7727, 0.4289, 0.9211], ["Zr", 0.6278, 0.5766, 0.5396], ["O", 0.8729, 0.0618, 0.5281], ["N", 0.6852, 0.5995, 0.3684], ["N", 0.2749, 0.1082, 0.6913], ["O", 0.7556, 0.0319, 0.1592], ["N", 0.7853, 0.0421, 0.8956], ["O", 0.2597, 0.6935, 0.2899], ["O", 0.5452, 0.7279, 0.6114], ["N", 0.0331, 0.0275, 0.9623], ["Ga", 0.6713, 0.6499, 0.8401], ["Ga", 0.0291, 0.8666, 0.4782], ["Ga", 0.1688, 0.1062, 0.0092], ["Ga", 0.5476, 0.2733, 0.6161], ["N", 0.0987, 0.9636, 0.5893], ["O", 0.6423, 0.2177, 0.0462], ["O", 0.9181, 0.8381, 0.7865], ["O", 0.7671, 0.5544, 0.111], ["N", 0.8209, 0.5887, 0.5618], ["O", 0.597, 0.4324, 0.2142], ["O", 0.0996, 0.7287, 0.5588], ["Ga", 0.2322, 0.3, 0.1742], ["Ga", 0.2961, 0.2691, 0.6964], ["O", 0.8314, 0.6195, 0.8075], ["Zr", 0.7076, 0.3708, 0.073], ["Ga", 0.1073, 0.9035, 0.1885], ["Ga", 0.0139, 0.3617, 0.7414], ["Ga", 0.8557, 0.1683, 0.4184], ["Ga", 0.9014, 0.4953, 0.242], ["Zr", 0.9108, 0.5622, 0.9641], ["Zr", 0.6734, 0.349, 0.3595], ["O", 0.9816, 0.4677, 0.3768], ["O", 0.1593, 0.0645, 0.1766]]}, "structure_after_r2scan": {"lattice_angstrom": [[11.504, 0.184, 0.201], [0.184, 11.652, -0.335], [0.201, -0.335, 11.47]], "sites_fractional": [["Zr", 0.379, 0.0513, 0.1721], ["O", 0.7968, 0.3373, 0.2144], ["N", 0.5131, 0.3912, 0.009], ["O", 0.3969, 0.7794, 0.0026], ["Ga", 0.6019, 0.9373, 0.1961], ["O", 0.8889, 0.2267, 0.0184], ["O", 0.6045, 0.3021, 0.7483], ["Ga", 0.3764, 0.068, 0.8295], ["Ga", 0.5615, 0.7888, 0.0016], ["Ga", 0.4122, 0.2101, 0.4224], ["O", 0.6258, 0.39, 0.5281], ["O", 0.5357, 0.9717, 0.0464], ["O", 0.4356, 0.6234, 0.1575], ["Ga", 0.9207, 0.1125, 0.886], ["O", 0.2863, 0.5311, 0.926], ["Ga", 0.4663, 0.3436, 0.1672], ["N", 0.1209, 0.9402, 0.3672], ["Zr", 0.6411, 0.6175, 0.2261], ["N", 0.4995, 0.1198, 0.5329], ["Ga", 0.7282, 0.4028, 0.7613], ["O", 0.9714, 0.4656, 0.1213], ["N", 0.4671, 0.5879, 0.4221], ["O", 0.4482, 0.9426, 0.7285], ["Ga", 0.2037, 0.3859, 0.8935], ["O", 0.7153, 0.9252, 0.6778], ["N", 0.0281, 0.427, 0.8993], ["Ga", 0.1821, 0.6366, 0.8576], ["O", 0.0982, 0.1706, 0.5219], ["O", 0.3251, 0.4382, 0.2009], ["N", 0.3276, 0.8542, 0.5332], ["Ga", 0.5783, 0.8488, 0.7122], ["Ga", 0.3246, 0.7571, 0.1499], ["O", 0.8686, 0.3653, 0.6824], ["O", 0.8001, 0.7128, 0.2865], ["Ga", 0.8126, 0.8154, 0.1684], ["Ga", 0.7804, 0.9151, 0.5266], ["O", 0.3001, 0.1326, 0.3494], ["N", 0.2025, 0.7914, 0.8212], ["Ga", 0.165, 0.5682, 0.5918], ["O", 0.0818, 0.5899, 0.7367], ["Ga", 0.4954, 0.2941, 0.8794], ["Zr", 0.9458, 0.6994, 0.6785], ["N", 0.9573, 0.8976, 0.147], ["O", 0.3665, 0.2216, 0.1403], ["Ga", 0.4409, 0.5401, 0.0015], ["N", 0.3043, 0.0258, 0.9675], ["Ga", 0.0994, 0.4482, 0.3798], ["O", 0.0048, 0.1809, 0.7687], ["Ga", 0.7747, 0.9003, 0.8295], ["O", 0.5147, 0.136, 0.8732], ["Ga", 0.2797, 0.8693, 0.9392], ["Ga", 0.6269, 0.0808, 0.9748], ["O", 0.3246, 0.5929, 0.6229], ["O", 0.7045, 0.1776, 0.3963], ["O", 0.3473, 0.3074, 0.8287], ["N", 0.3882, 0.3267, 0.5566], ["Ga", 0.6025, 0.0563, 0.4101], ["Ga", 0.1899, 0.8331, 0.662], ["O", 0.13, 0.3119, 0.2944], ["O", 0.0597, 0.4515, 0.5381], ["O", 0.9539, 0.1319, 0.2831], ["N", 0.9035, 0.8028, 0.5186], ["O", 0.8633, 0.3286, 0.4346], ["O", 0.1825, 0.8264, 0.078], ["Ga", 0.4128, 0.7103, 0.5377], ["Zr", 0.009, 0.8306, 0.9743], ["O", 0.8592, 0.7417, 0.0207], ["N", 0.6446, 0.8022, 0.8525], ["O", 0.6614, 0.9138, 0.4298], ["Ga", 0.0047, 0.3339, 0.0278], ["Zr", 0.8879, 0.0684, 0.1265], ["O", 0.3427, 0.8925, 0.242], ["Ga", 0.2604, 0.8513, 0.3813], ["Ga", 0.1158, 0.0964, 0.6632], ["Ga", 0.3902, 0.0062, 0.5917], ["N", 0.5145, 0.0513, 0.2771], ["O", 0.241, 0.5088, 0.4227], ["O", 0.5707, 0.6204, 0.9542], ["N", 0.634, 0.7821, 0.1509], ["Zr", 0.1256, 0.1371, 0.3563], ["O", 0.1654, 0.3563, 0.7235], ["O", 0.0585, 0.6578, 0.9672], ["Ga", 0.3489, 0.5716, 0.2987], ["Ga", 0.3815, 0.476, 0.5089], ["O", 0.4984, 0.3023, 0.329], ["Ga", 0.8974, 0.4404, 0.5449], ["Ga", 0.8759, 0.6706, 0.4205], ["O", 0.6466, 0.5323, 0.7164], ["N", 0.1611, 0.2746, 0.0217], ["O", 0.772, 0.4184, 0.9126], ["Zr", 0.6512, 0.5668, 0.5362], ["O", 0.8836, 0.0373, 0.5006], ["N", 0.7233, 0.5298, 0.3658], ["N", 0.2848, 0.1082, 0.6922], ["O", 0.7539, 0.9839, 0.1846], ["N", 0.7815, 0.0343, 0.9248], ["O", 0.2543, 0.7047, 0.2915], ["O", 0.5595, 0.7241, 0.6048], ["N", 0.0237, 0.0265, 0.9764], ["Ga", 0.6803, 0.6412, 0.8339], ["Ga", 0.0147, 0.9196, 0.4972], ["Ga", 0.1613, 0.1049, 0.011], ["Ga", 0.5436, 0.2722, 0.6025], ["N", 0.0802, 0.947, 0.6417], ["O", 0.6428, 0.2069, 0.0754], ["O", 0.9215, 0.8278, 0.8079], ["O", 0.7647, 0.5451, 0.1129], ["N", 0.8335, 0.5939, 0.5661], ["O", 0.5944, 0.4387, 0.2067], ["O", 0.1094, 0.7164, 0.5713], ["Ga", 0.2306, 0.3156, 0.163], ["Ga", 0.2944, 0.2695, 0.6769], ["O", 0.842, 0.6127, 0.8165], ["Zr", 0.705, 0.3606, 0.062], ["Ga", 0.1048, 0.9193, 0.2033], ["Ga", 0.0069, 0.3431, 0.7597], ["Ga", 0.8616, 0.1682, 0.4215], ["Ga", 0.8636, 0.483, 0.2464], ["Zr", 0.9077, 0.5655, 0.9753], ["Zr", 0.6724, 0.3488, 0.3488], ["O", 0.9767, 0.5476, 0.3445], ["O", 0.1752, 0.0662, 0.1737]]}, "run_times": ["r²SCAN and HSE06 on the channel's crystal in our DFT code (8 atoms): 8 s on 16 vCPUs (Intel Xeon).", "melt, quench and vibrations of the glass with PET-MAD, 6 runs (122 atoms): 2,583 to 2,715 s each on 4 vCPUs (AMD EPYC).", "r²SCAN relaxation of the glass in our DFT code, 6 runs (122 atoms): 161 to 732 s each on 16 vCPUs (AMD EPYC, Intel Xeon).", "levels of the glass in our DFT code, once with HSE06 and twice with dielectric-dependent PBE0, 6 runs (122 atoms): 351 to 738 s each on 16 vCPUs (AMD EPYC, Intel Xeon).", "melt and quench of the insulator on the channel with PET-MAD, 10 runs (298 atoms): 1,247 to 2,070 s each on 16 vCPUs (AMD EPYC, Intel Xeon).", "r²SCAN relaxation of the stack in our DFT code, 10 runs (394 atoms): 254 to 827 s each on 16 vCPUs (AMD EPYC, Intel Xeon)."]}